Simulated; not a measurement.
{"property": "hyperfine couplings of a paramagnetic defect, as ESR and ENDOR would see them", "host": "monoclinic ZrO₂", "formula": "ZrO2", "defect": "Mg on a site of Zr next to Y on a site of Zr", "symbol": "Mg_Zr–Y_Zr", "charge": 0, "spin_S": "1/2", "method": "Every coupling is calculated by DFT, and not measured, in the plane-wave PAW program VASP 6.6.1 (a patched build), with the tensors as in Szász, Hornos, Marsman and Gali (Phys. Rev. B 88, 075202). Each is under its method's name: the screened hybrid HSE06; DD-PBE0, an unscreened hybrid with a share of 1/ε∞ = 0.206 of exact exchange (with ε∞ from r²SCAN in our DFT code); the meta-GGA r²SCAN; or the GGA PBEsol. With less exact exchange a trapped carrier tends to spread further. The cell has 144 sites, on r²SCAN's lattice from our DFT code, with the Γ point alone, a cutoff of 405 eV and the PAW files Mg_pv, O, Y_sv and Zr_sv_GW. The starting structure and the spin came from an earlier search over sites, shapes and spins, in r²SCAN and HSE06 in our DFT code. HSE06 relaxed it at that spin, aiming at forces under 0.05 eV/Å. Each method was then made self-consistent at that one structure and spin, from HSE06's orbitals. The contact term includes VASP's perturbative term for the core's polarisation at O, which VASP finds with a GGA's potential in every method. It leaves out the frozen core's polarisation at Mg, Y and Zr. The calculation is scalar-relativistic, with no spin–orbit coupling, and so has no g shift and no orbital term. It has no vibrations either. Nuclear spins, moments and abundances are from EasySpin's table, after Stone (IAEA INDC(NDS)-0658 and 0650).", "lab_check": "For nuclei other than transition-metal guests' own, the method passed its check against 73 measured couplings of 45 centres: HSE06's median error in a coupling's size was 7%, with 65 within 30%. DD-PBE0's was 7%, r²SCAN's 10% and PBEsol's 19%. HSE06's median error in 16 measured quadrupole couplings' sizes was 8%, and 58 of 71 centres had the point group of their source's model. Signs weren't checked, and many of the measured values were read from abstracts or from others' tables. Another 8 measured centres have no finished calculation.", "known_error": "In tests in HSE06 on a few centres, the largest coupling of the atom with the most spin changed by up to 7% in a cell twice as large (5 centres, in SiC, AlN, Si₃N₄ and HfO₂), by up to 3% with a higher cutoff and finer grids (9 centres), and by under 1% when relaxed further (10). In the first two of those tests, weaker couplings changed by up to 11% and 6%. All of those were at the Γ point. For five more centres in smaller cells of InGaZnO₄, In₂O₃ and ZnO, three of them at a mean-value point, the higher cutoff and finer grids changed none by over 4%. In narrower gaps the spin reaches further, and the errors are larger: for Se⁺ in Si, in PBEsol, 512 sites on a mesh changed the nearest Si's coupling by about 20%, and a weaker one by over a factor of two. Each PAW file was tested on a few small radicals or free ions, against all-electron X2C in PySCF in the same functional, with the coupling's operator by our own code. Each isotope below has VASP's error in a for the worst test with s-like spin, and for the worst with pure p or d spin, whose a comes from polarisation alone, where there was such a test. Those errors are percentages of the all-electron HSE06 value, and a positive one lies on the side away from zero. With p or d spin, much of r²SCAN's and PBEsol's difference from HSE06 in a is this error in the core's treatment, so b and the atoms' spins compare the functionals more fairly. The field gradients weren't tested in that way. Quadrupole couplings of B, Zn, Ga, Ge and In may be somewhat off. Searching 61 defects again, with three times the random moves, found a lower state at 7 of their 183 stable charges (4%).", "definitions": "Couplings are for H = S·A·I, with the state's whole spin S, and include the sign of the isotope's magnetic moment. The isotropic part a is the contact term. The axial part b is half of the dipolar principal value of largest size, so an axial tensor has a + 2b along its axis and a − b across it. At g = 2, 28.0 MHz splits a line by 1 mT. Vzz is the electric field gradient's principal value of largest size, and η is |Vxx − Vyy|/|Vzz|. In the methods other than HSE06, b and Vzz are from the principal values whose axes lie nearest to HSE06's. An atom's spin is the net spin, in electrons, of all the space that is nearer to it than to any other atom, so a vacancy's is shared among its neighbours. The parts by angular momentum are those within its PAW sphere, which misses much of a diffuse orbital and can take in some of a neighbour's. Places are in Å from the defect's middle. They and the axes are in the Cartesian frame of the primitive cell below. A small v is a vacancy.", "notes": ["A small a of Zr is rough, and wasn't used in finding the point group. The couplings were calculated with VASP's fine grid doubled. "], "structure_in_HSE06": {"in_words": "One Mg lies 0.35 Å from a 7-fold site of Zr, with 7 O at 1.98 to 2.56 Å. One Y lies on a 7-fold site of Zr, with 7 O at 2.17 to 2.40 Å. Those two atoms are 3.52 Å apart. Of the host's other atoms, these have drawn together: O–O from 2.80 to 1.32 Å. Of the host's other atoms, these have drawn apart: O–Zr from 2.16 to 3.01 Å.", "atoms_as_element_x_y_z_spin": ["Mg 1.35 -0.07 1.12 0.00", "Y -1.35 0.07 -1.12 0.00", "O 1.93 1.21 2.53 0.00", "O -0.49 0.72 0.81 0.01", "O 2.33 1.26 -0.18 0.00", "O -0.03 1.58 -1.93 0.00", "O -2.95 1.23 -0.11 0.00", "O 2.67 -1.46 -0.03 0.00", "O -2.07 -1.47 -2.59 0.00", "O 2.17 -1.43 2.72 0.00", "O 0.07 -1.97 0.95 0.46", "O -2.48 1.18 -2.83 0.00", "O -2.56 -1.57 0.11 0.00", "O 0.06 -1.71 -0.35 0.42"]}, "spin_on_all_atoms_by_element": {"HSE06": {"Mg": 0.0, "O": 1.01, "Y": 0.0, "Zr": -0.01}, "DD-PBE0": {"Mg": 0.0, "O": 1.01, "Y": 0.0, "Zr": -0.01}, "r²SCAN": {"Mg": 0.0, "O": 1.01, "Y": 0.0, "Zr": -0.02}, "PBEsol": {"Mg": 0.0, "O": 1.01, "Y": 0.0, "Zr": -0.01}}, "isotopes": {"⁸⁹Y": {"I": "1/2", "γ/2π_MHz/T": -2.095, "natural_abundance_percent": 100.0, "tests_on_radicals": {"with pure d spin": "none", "with s-like spin": {"all_electron_a_in_HSE06_MHz": -782, "VASP's_error_percent": {"HSE06": 3, "r²SCAN": 4, "PBEsol": 3}}, "VASP's_error_in_b_in_HSE06_percent": 8}}, "²⁵Mg": {"I": "5/2", "γ/2π_MHz/T": -2.608, "Q_barn": 0.199, "natural_abundance_percent": 10.0, "tests_on_radicals": {"with s-like spin": {"all_electron_a_in_HSE06_MHz": -177, "VASP's_error_percent": {"HSE06": 0, "r²SCAN": -6, "PBEsol": 0}}, "VASP's_error_in_b_in_HSE06_percent": 1}}, "¹⁷O": {"I": "5/2", "γ/2π_MHz/T": -5.774, "Q_barn": -0.0256, "natural_abundance_percent": 0.038, "tests_on_radicals": {"with s-like spin": {"all_electron_a_in_HSE06_MHz": -275, "VASP's_error_percent": {"HSE06": 3, "r²SCAN": 15, "PBEsol": 6}}, "with pure p spin": {"all_electron_a_in_HSE06_MHz": -58.8, "VASP's_error_percent": {"HSE06": 5, "r²SCAN": 69, "PBEsol": 19}}, "VASP's_error_in_b_in_HSE06_percent": 2}}, "⁹¹Zr": {"I": "5/2", "γ/2π_MHz/T": -3.975, "Q_barn": -0.176, "natural_abundance_percent": 11.22, "tests_on_radicals": {"with pure d spin": {"all_electron_a_in_HSE06_MHz": 241, "VASP's_error_percent": {"HSE06": 16, "r²SCAN": 58}}, "with s-like spin": {"all_electron_a_in_HSE06_MHz": -255, "VASP's_error_percent": {"HSE06": -12, "r²SCAN": -9, "PBEsol": -10}}, "VASP's_error_in_b_in_HSE06_percent": 0}}}, "about_the_shells": "No symmetry was imposed on the runs. The approximate point group has those of the crystal's operations that keep the nearby atoms within 0.07 Å (0.2 Å in a flexible network, if its bonds match), and the main spins and their couplings within 15%, in HSE06 or on a mesh if one was run. Spins and tensors are averaged over it, since the supercell and its k-point often have less symmetry than the defect. Where they split like nuclei by more than that, the group found is too low. A shell is the nuclei of one element that lie about as far from the defect's middle and whose principal values match within about 5% of the largest, by symmetry or by chance. Its values are their mean, and its place, neighbours and axis are those of one of them. Only the defect's own atoms, those with the most spin and the most strongly coupled are given, and none that lies nearly as close to the defect's image in the next cell. The values are for one frozen structure, whose spin can be gathered on fewer atoms than ESR finds. A real centre that hops or tunnels between like distortions shows their average, and one on another of the host's sites may differ.", "approximate_point_group": "C1", "shells": [{"nucleus": "⁸⁹Y", "count": 1, "role": "the defect's own", "place_Å": "-1.35 0.07 -1.12", "from_the_nearest_atom_with_the_most_spin_Å": 3.23, "neighbours": "7 O at 2.17 to 2.40 Å", "spin_on_each_atom": {"HSE06": 0.004, "DD-PBE0": 0.004, "r²SCAN": 0.003, "PBEsol": 0.004}, "spin_in_its_sphere_in_HSE06": {"p": 0.003, "d": 0.003, "f": 0.001}, "isotropic_a_MHz": {"HSE06": -1.5, "DD-PBE0": -1.46, "r²SCAN": -1.08, "PBEsol": -0.99}, "axial_b_MHz": {"HSE06": -0.93, "DD-PBE0": -0.93, "r²SCAN": -0.88, "PBEsol": -0.83}, "principal_values_in_HSE06_MHz": [-3.37, -0.65, -0.5], "axis_of_b_in_HSE06": "-0.68 0.72 -0.18"}, {"nucleus": "²⁵Mg", "count": 1, "role": "the defect's own", "place_Å": "1.35 -0.07 1.12", "from_the_nearest_atom_with_the_most_spin_Å": 2.3, "neighbours": "6 O at 1.98 to 2.30 Å", "spin_on_each_atom": {"HSE06": 0.002, "DD-PBE0": 0.002, "r²SCAN": 0.002, "PBEsol": 0.003}, "isotropic_a_MHz": {"HSE06": 0.53, "DD-PBE0": 0.47, "r²SCAN": 0.45, "PBEsol": 0.14}, "axial_b_MHz": {"HSE06": -0.28, "DD-PBE0": -0.28, "r²SCAN": -0.27, "PBEsol": -0.27}, "principal_values_in_HSE06_MHz": [0.87, 0.75, -0.02], "axis_of_b_in_HSE06": "0.63 0.78 0.03", "quadrupole_coupling_eQVzz/h_MHz": {"HSE06": 4.77, "DD-PBE0": 4.69, "r²SCAN": 4.58, "PBEsol": 4.14}, "η_in_HSE06": 0.88}, {"nucleus": "¹⁷O", "count": 1, "role": "the one with the most spin in HSE06", "place_Å": "0.07 -1.97 0.95", "neighbours": "1 O at 1.32 Å, 1 Mg at 2.30 Å and 1 Zr at 2.32 Å", "spin_on_each_atom": {"HSE06": 0.462, "DD-PBE0": 0.452, "r²SCAN": 0.42, "PBEsol": 0.384}, "spin_in_its_sphere_in_HSE06": {"s": 0.008, "p": 0.389}, "isotropic_a_MHz": {"HSE06": -41.7, "DD-PBE0": -36.8, "r²SCAN": -58.5, "PBEsol": -17.6}, "core's_part_of_a_in_HSE06_MHz": 67.8, "axial_b_MHz": {"HSE06": -82.5, "DD-PBE0": -80.6, "r²SCAN": -75.2, "PBEsol": -66.1}, "principal_values_in_HSE06_MHz": [-207, 42.5, 39.0], "axis_of_b_in_HSE06": "0.04 0.97 0.22", "quadrupole_coupling_eQVzz/h_MHz": {"HSE06": 15.3, "DD-PBE0": 15.1, "r²SCAN": 14.6, "PBEsol": 13.6}, "η_in_HSE06": 0.93}, {"nucleus": "¹⁷O", "count": 1, "place_Å": "0.06 -1.71 -0.35", "from_the_nearest_atom_with_the_most_spin_Å": 1.32, "neighbours": "1 O at 1.32 Å, 1 Zr at 2.28 Å and 1 Y at 2.40 Å", "spin_on_each_atom": {"HSE06": 0.416, "DD-PBE0": 0.409, "r²SCAN": 0.379, "PBEsol": 0.349}, "spin_in_its_sphere_in_HSE06": {"s": 0.008, "p": 0.35}, "isotropic_a_MHz": {"HSE06": -41.4, "DD-PBE0": -37.1, "r²SCAN": -57.1, "PBEsol": -20.5}, "core's_part_of_a_in_HSE06_MHz": 61.5, "axial_b_MHz": {"HSE06": -75.0, "DD-PBE0": -73.5, "r²SCAN": -68.4, "PBEsol": -60.5}, "principal_values_in_HSE06_MHz": [-191, 35.2, 32.1], "axis_of_b_in_HSE06": "0.19 0.95 0.23", "quadrupole_coupling_eQVzz/h_MHz": {"HSE06": -14.5, "DD-PBE0": -14.5, "r²SCAN": -14.7, "PBEsol": -14.1}, "η_in_HSE06": 0.98}, {"nucleus": "¹⁷O", "count": 1, "place_Å": "-0.05 -3.70 -1.90", "from_the_nearest_atom_with_the_most_spin_Å": 3.33, "neighbours": "3 Zr at 2.06 to 2.16 Å", "spin_on_each_atom": {"HSE06": 0.062, "DD-PBE0": 0.068, "r²SCAN": 0.091, "PBEsol": 0.102}, "spin_in_its_sphere_in_HSE06": {"s": 0.002, "p": 0.056}, "isotropic_a_MHz": {"HSE06": -12.9, "DD-PBE0": -12.6, "r²SCAN": -18.3, "PBEsol": -10.9}, "core's_part_of_a_in_HSE06_MHz": 9.17, "axial_b_MHz": {"HSE06": -10.9, "DD-PBE0": -11.7, "r²SCAN": -15.1, "PBEsol": -16.1}, "principal_values_in_HSE06_MHz": [-34.7, -2.11, -1.99], "axis_of_b_in_HSE06": "-0.21 0.68 0.70", "quadrupole_coupling_eQVzz/h_MHz": {"HSE06": 0.65, "DD-PBE0": 0.7, "r²SCAN": 0.89, "PBEsol": 0.96}, "η_in_HSE06": 0.75}, {"nucleus": "¹⁷O", "count": 1, "place_Å": "-0.58 -4.47 0.75", "from_the_nearest_atom_with_the_most_spin_Å": 2.6, "neighbours": "3 Zr at 2.07 to 2.14 Å", "spin_on_each_atom": {"HSE06": 0.035, "DD-PBE0": 0.038, "r²SCAN": 0.051, "PBEsol": 0.059}, "spin_in_its_sphere_in_HSE06": {"s": 0.001, "p": 0.032}, "isotropic_a_MHz": {"HSE06": -6.6, "DD-PBE0": -6.48, "r²SCAN": -9.63, "PBEsol": -5.59}, "core's_part_of_a_in_HSE06_MHz": 5.24, "axial_b_MHz": {"HSE06": -6.44, "DD-PBE0": -6.92, "r²SCAN": -8.71, "PBEsol": -9.4}, "principal_values_in_HSE06_MHz": [-19.5, -0.21, -0.12], "axis_of_b_in_HSE06": "0.48 0.88 -0.01", "quadrupole_coupling_eQVzz/h_MHz": {"HSE06": -0.93, "DD-PBE0": -0.9, "r²SCAN": -0.85, "PBEsol": -0.89}, "η_in_HSE06": 0.59}, {"nucleus": "⁹¹Zr", "count": 1, "place_Å": "-1.92 -3.06 1.44", "from_the_nearest_atom_with_the_most_spin_Å": 2.32, "neighbours": "7 O at 2.06 to 2.32 Å", "spin_on_each_atom": {"HSE06": -0.004, "DD-PBE0": -0.004, "r²SCAN": -0.005, "PBEsol": -0.004}, "spin_in_its_sphere_in_HSE06": {"s": -0.001, "d": -0.003}, "isotropic_a_MHz": {"HSE06": 3.83, "DD-PBE0": 3.7, "r²SCAN": 4.26, "PBEsol": 3.88}, "axial_b_MHz": {"HSE06": -0.55, "DD-PBE0": -0.56, "r²SCAN": -0.48, "PBEsol": -0.54}, "principal_values_in_HSE06_MHz": [4.52, 4.24, 2.73], "axis_of_b_in_HSE06": "0.88 0.42 -0.22", "quadrupole_coupling_eQVzz/h_MHz": {"HSE06": -39.6, "DD-PBE0": -39.0, "r²SCAN": -36.8, "PBEsol": -34.6}, "η_in_HSE06": 0.98}, {"nucleus": "⁹¹Zr", "count": 1, "place_Å": "1.74 -2.62 -1.61", "from_the_nearest_atom_with_the_most_spin_Å": 3.12, "neighbours": "7 O at 2.11 to 2.28 Å", "spin_on_each_atom": {"HSE06": -0.005, "DD-PBE0": -0.005, "r²SCAN": -0.006, "PBEsol": -0.005}, "spin_in_its_sphere_in_HSE06": {"s": -0.001, "d": -0.004}, "isotropic_a_MHz": {"HSE06": 3.05, "DD-PBE0": 3.37, "r²SCAN": 3.85, "PBEsol": 3.75}, "axial_b_MHz": {"HSE06": -0.51, "DD-PBE0": -0.5, "r²SCAN": -0.44, "PBEsol": -0.43}, "principal_values_in_HSE06_MHz": [3.76, 3.35, 2.02], "axis_of_b_in_HSE06": "-0.49 0.13 0.86", "quadrupole_coupling_eQVzz/h_MHz": {"HSE06": -41.8, "DD-PBE0": -41.3, "r²SCAN": -39.1, "PBEsol": -37.6}, "η_in_HSE06": 0.16}], "agreement_between_methods": {"about": "Each is against HSE06. The overlap is 1 − Σ|s − s′|/Σ(|s| + |s′|) over all atoms, and is 1 where their spins are the same. The counts and the mean are over the shells above that have a principal value of 5 MHz or more in HSE06, and the mean is of the changes' sizes, in the principal value whose axis lies nearest to that of HSE06's largest. DD-PBE0 has nearly HSE06's share of exact exchange in this host, so their agreement is little test.", "DD-PBE0": {"overlap_of_the_atoms'_spins": 0.98, "shells_with_the_same_sign_of_a": "4 of 4", "same_strongest_shell": true, "mean_change_in_the_largest_principal_value_percent": 4}, "r²SCAN": {"overlap_of_the_atoms'_spins": 0.92, "shells_with_the_same_sign_of_a": "4 of 4", "same_strongest_shell": true, "mean_change_in_the_largest_principal_value_percent": 20}, "PBEsol": {"overlap_of_the_atoms'_spins": 0.86, "shells_with_the_same_sign_of_a": "4 of 4", "same_strongest_shell": true, "mean_change_in_the_largest_principal_value_percent": 26}}, "host_crystal": {"space_group": "P2_1/c", "primitive_cell_Å": ["5.1534 0.0000 -0.0098", "0.0000 5.2249 0.0000", "-0.8617 0.0000 5.2606"], "supercell_matrix": [[-1, -2, -1], [1, -2, 1], [-2, 1, 1]], "nearest_image_Å": 12.5}, "run_times": ["a rough start in PBEsol or PBEsol+U, an HSE06 relaxation, and the couplings in HSE06 and then in the three other methods, in VASP (144 atoms): 10,913 s on 16 vCPUs (Intel Xeon)."]}